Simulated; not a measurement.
{"material": "amorphous SiO₂/largely crystalline HfO₂ with an oxide layer of 50% Al and 50% Ra", "family": "dipole layers between amorphous silica and largely crystalline hafnia", "design": {"dopant": "Ra", "codopant": "Al", "share": 50}, "added_cations_1e14_per_cm2": {"Al": 3.63, "Ra": 3.63}, "method": "Learned potentials made this structure. NEP89 quenched the two films, and PET-MAD relaxed them, and then, with every mass set to 25 u, melted the middle of the stack at 5000 K, held it at 3200 K for 4.5 ps, cooled it to 1400 K in 9 ps and then to 100 K, and relaxed it. r²SCAN at 500 eV (PAW, Γ point, dipole correction) then relaxed it for up to 12 steps, towards 0.12 eV/Å. Atoms tagged 0 stayed where the potentials put them, and those tagged 2 moved as one body. The undoped stacks' and crystalline oxides' values were calculated beforehand in the DFT code, with the same PAW files. A threshold shift is the vacuum step of a blank, which is the same stack with a layer of HfO₂, less this stack's.", "check_against_measurements": "This method missed its check: for six elements, differences between mean shifts were 0.32 V off, where 0.25 was allowed and predicting no change gives 0.44. That supports a large change's direction, and not its size. The other quantities are unchecked. Measured with Al alone, in other stacks: +40 mV for each 10¹⁴/cm² (Suarez-Segovia et al., IEEE Electron Device Letters), and +0.12 V for 0.56 nm of its oxide (Zheng et al., IEEE Transactions on Electron Devices, 2022). No measured shift was compared for Ra.", "limits": "There is no silicon channel, gate metal or fixed charge, and the layer was put at the interface by hand. The potentials have no explicit long-range electrostatics. PET-MAD's energies favour large dipoles more than r²SCAN's do, so it probably exaggerates differences between layers. The slab's free faces can set its gap. The melt's height is fixed by an assumed volume for each oxide, which the added thickness mostly repeats.", "note": "This is one small glass. Its step scatters from glass to glass by 0.6 to 1.2 V, depending on the layer, so only the mean of many is a prediction. A state's shares are as the DFT code divides it among the atoms, and another division would give other shares.", "zero_of_the_shifts": "The blank only adds HfO₂ to HfO₂, which should shift nothing, yet its vacuum step lies 0.26 ± 0.05 V from that of the stack with no layer, for an unknown cause. So the zero of these shifts is unsure by about that much, and those from the blank were mostly more negative than the measured ones.", "threshold_shift_of_all_cells_V": {"mean": -0.494, "standard_error": 0.077, "cells": 127, "mean_from_the_stack_with_no_layer": -0.227}, "r2SCAN": {"vacuum_step_hafnia_less_silica_eV": -0.537, "slab_gap_eV": 3.751, "highest_filled_state_shares": {"O": 0.95, "Si": 0.0, "Hf": 0.05, "Al": 0.0, "Ra": 0.0}, "lowest_empty_state_shares": {"O": 0.42, "Si": 0.0, "Hf": 0.5, "Al": 0.0, "Ra": 0.07}, "threshold_shift_V": -0.197, "largest_force_left_eV_per_angstrom": 0.115, "dopants": {"Al": {"effective_coordination_number": 4.37, "oxygen_bond_angstrom": 1.816, "share_of_its_oxygens_on_Si": 0.56, "share_of_its_oxygens_on_Hf": 0.61}, "Ra": {"effective_coordination_number": 4.89, "oxygen_bond_angstrom": 2.803, "share_of_its_oxygens_on_Si": 0.29, "share_of_its_oxygens_on_Hf": 0.71}}, "Si_O_Si_bridges": 42, "oxygens_on_one_Si": 12, "O_O_bonds": 0}, "structure_from_the_learned_potentials": {"cell_angstrom": [10.5, 10.5, 29.0], "elements": "O O Si O O O O O O O Si O O O Si Si O O Si Si O O Si Si O O Si O Si Si O Si Si Si Si Si O Si Si O Si O Si O O O O O Si O O O O O O Si O O O O O O O Si O O Si O O O O O O Hf Hf Hf O O O Hf O O O O O Hf O O O Hf Hf Hf O O O Hf O O O O O Hf O O O O O O O Hf O O O O Hf O Hf O O Hf Hf O O O Hf O O O O O Hf O Hf Hf Hf Hf O Hf O O O Hf O Hf O O Al O O O Ra Al O O O Ra O Al Al O Ra Ra", "tags": "101000101101001011110110100000111000111111111010111100001000001000010111221122212111221111121222212112122121221211111212211122222221111211122221111111111111111111", "positions_angstrom": [[7.89, 0.201, 11.922], [10.096, 2.97, 5.93], [1.022, 9.668, 11.086], [10.276, 7.886, 8.053], [8.275, 9.634, 7.409], [0.673, 5.413, 7.171], [8.09, 3.987, 10.324], [6.567, 9.819, 5.264], [1.272, 6.356, 9.632], [1.112, 0.693, 11.787], [7.968, 6.648, 6.278], [8.605, 3.136, 15.463], [10.433, 0.871, 7.474], [6.603, 4.826, 8.271], [5.258, 6.489, 11.404], [10.237, 1.318, 5.919], [4.363, 10.325, 11.585], [1.278, 3.092, 13.062], [7.785, 0.168, 10.286], [2.436, 5.547, 10.412], [8.426, 7.992, 5.423], [3.728, 2.047, 10.831], [5.065, 1.164, 11.087], [3.906, 7.888, 7.829], [3.886, 6.218, 10.519], [9.047, 0.356, 5.295], [1.273, 0.52, 8.305], [5.052, 3.951, 6.449], [8.095, 9.594, 5.797], [8.754, 8.41, 8.361], [6.579, 6.279, 10.464], [3.957, 8.908, 10.917], [3.115, 2.659, 9.487], [2.573, 0.771, 5.765], [4.541, 2.48, 6.9], [5.128, 10.182, 5.93], [2.395, 8.786, 11.376], [0.389, 2.078, 12.066], [8.12, 4.505, 14.55], [3.192, 4.029, 16.69], [6.712, 4.752, 9.886], [5.037, 8.04, 11.77], [2.4, 4.366, 13.198], [2.598, 4.153, 9.653], [1.958, 5.332, 11.963], [2.347, 10.496, 7.201], [6.222, 0.686, 10.029], [4.578, 6.407, 7.68], [9.184, 2.961, 9.72], [8.672, 1.413, 9.672], [5.592, 3.948, 10.722], [8.277, 9.186, 9.755], [7.896, 7.128, 7.848], [5.435, 1.147, 6.612], [3.135, 2.264, 6.104], [9.962, 4.317, 6.892], [7.639, 5.772, 15.328], [4.354, 2.448, 8.506], [2.32, 7.533, 7.59], [6.473, 6.124, 5.921], [8.878, 5.3, 6.168], [1.109, 0.936, 5.084], [4.08, 8.639, 9.307], [0.96, 6.769, 8.065], [9.624, 3.639, 8.339], [4.681, 8.892, 6.815], [5.628, 5.337, 7.072], [1.816, 1.868, 8.983], [3.78, 10.468, 5.006], [9.639, 1.983, 13.173], [10.421, 2.927, 10.794], [0.996, 9.958, 9.477], [5.83, 5.537, 21.984], [7.085, 2.035, 23.565], [0.593, 0.744, 16.683], [0.828, 1.738, 19.837], [8.553, 5.539, 22.17], [5.831, 2.036, 21.983], [5.793, 0.286, 23.94], [0.656, 8.982, 19.935], [5.791, 7.292, 23.939], [2.035, 0.14, 20.129], [0.677, 9.471, 15.382], [7.249, 0.34, 20.046], [0.538, 3.788, 23.932], [9.669, 7.288, 22.458], [2.109, 1.762, 18.177], [10.079, 7.399, 20.278], [7.235, 7.168, 20.006], [3.494, 0.149, 18.728], [7.566, 1.616, 13.234], [7.087, 9.034, 23.565], [7.249, 1.685, 17.889], [3.305, 2.038, 22.179], [5.833, 9.032, 21.982], [9.667, 3.787, 22.457], [0.539, 0.287, 23.932], [4.823, 9.006, 18.332], [8.555, 9.036, 22.171], [2.648, 10.25, 16.811], [9.063, 0.48, 16.375], [4.417, 7.29, 22.47], [9.887, 0.161, 20.306], [8.234, 7.286, 23.988], [2.979, 3.788, 23.992], [4.64, 7.24, 20.371], [5.791, 3.79, 23.94], [2.515, 5.593, 18.512], [8.232, 3.788, 23.984], [1.83, 9.036, 23.565], [1.391, 3.628, 19.799], [0.537, 7.287, 23.932], [6.785, 1.122, 14.953], [9.625, 4.682, 13.912], [6.188, 5.515, 19.93], [10.072, 1.77, 18.287], [3.11, 3.616, 18.689], [0.581, 5.532, 21.976], [7.538, 9.066, 18.157], [1.831, 5.535, 23.564], [7.086, 5.538, 23.565], [2.23, 8.387, 18.794], [4.758, 0.265, 20.333], [5.45, 5.988, 18.101], [9.668, 0.288, 22.459], [3.303, 9.04, 22.179], [2.978, 0.288, 23.994], [3.303, 5.539, 22.178], [0.578, 2.035, 21.977], [8.234, 0.286, 23.987], [4.419, 0.288, 22.471], [7.231, 3.814, 19.764], [8.626, 0.176, 18.534], [1.55, 8.418, 16.77], [6.272, 8.963, 19.845], [4.419, 3.79, 22.468], [0.06, 9.504, 18.018], [6.119, 2.069, 19.716], [4.58, 3.833, 20.181], [0.58, 9.033, 21.977], [8.551, 2.037, 22.171], [1.832, 2.037, 23.564], [2.977, 7.288, 23.993], [3.818, 7.078, 18.564], [5.372, 5.68, 12.775], [2.054, 5.168, 14.534], [7.84, 1.708, 16.259], [3.828, 3.625, 13.211], [0.88, 2.283, 15.522], [10.33, 8.857, 11.69], [3.904, 1.88, 15.333], [2.4, 5.586, 16.273], [7.085, 3.72, 13.489], [5.753, 1.952, 12.37], [0.814, 6.515, 16.54], [6.292, 7.828, 16.067], [3.301, 7.204, 16.439], [5.473, 3.926, 12.494], [10.344, 3.137, 14.442], [4.574, 1.925, 18.339], [0.06, 7.361, 13.613], [10.021, 5.414, 18.684]]}, "structure_after_r2SCAN": {"cell_angstrom": [10.5, 10.5, 29.0], "elements": "O O Si O O O O O O O Si O O O Si Si O O Si Si O O Si Si O O Si O Si Si O Si Si Si Si Si O Si Si O Si O Si O O O O O Si O O O O O O Si O O O O O O O Si O O Si O O O O O O Hf Hf Hf O O O Hf O O O O O Hf O O O Hf Hf Hf O O O Hf O O O O O Hf O O O O O O O Hf O O O O Hf O Hf O O Hf Hf O O O Hf O O O O O Hf O Hf Hf Hf Hf O Hf O O O Hf O Hf O O Al O O O Ra Al O O O Ra O Al Al O Ra Ra", "tags": "101000101101001011110110100000111000111111111010111100001000001000010111221122212111221111121222212112122121221211111212211122222221111211122221111111111111111111", "positions_angstrom": [[7.784, 0.13, 11.851], [10.096, 2.97, 5.93], [0.998, 9.528, 11.044], [10.276, 7.886, 8.053], [8.275, 9.634, 7.409], [0.673, 5.413, 7.171], [8.104, 3.994, 10.312], [6.567, 9.819, 5.264], [1.266, 6.319, 9.626], [1.092, 0.541, 11.754], [7.968, 6.648, 6.278], [8.457, 2.57, 15.368], [10.433, 0.871, 7.474], [6.603, 4.826, 8.271], [5.217, 6.39, 11.458], [10.237, 1.318, 5.919], [4.354, 10.236, 11.548], [1.216, 2.873, 13.055], [7.714, 0.145, 10.232], [2.395, 5.477, 10.43], [8.426, 7.992, 5.423], [3.682, 1.957, 10.803], [5.032, 1.083, 11.046], [3.906, 7.888, 7.829], [3.839, 6.152, 10.576], [9.047, 0.356, 5.295], [1.273, 0.52, 8.305], [5.052, 3.951, 6.449], [8.095, 9.594, 5.797], [8.754, 8.41, 8.361], [6.535, 6.219, 10.498], [3.947, 8.811, 10.92], [3.107, 2.632, 9.478], [2.573, 0.771, 5.765], [4.541, 2.48, 6.9], [5.128, 10.182, 5.93], [2.386, 8.682, 11.331], [0.329, 1.906, 12.023], [8.047, 4.096, 14.688], [2.996, 3.442, 16.587], [6.695, 4.707, 9.895], [4.999, 7.946, 11.807], [2.332, 4.144, 13.185], [2.602, 4.126, 9.613], [1.891, 5.143, 11.951], [2.347, 10.496, 7.201], [6.152, 0.634, 9.938], [4.578, 6.407, 7.68], [9.158, 2.928, 9.704], [8.588, 1.403, 9.616], [5.591, 3.865, 10.712], [8.246, 9.165, 9.734], [7.896, 7.128, 7.848], [5.435, 1.147, 6.612], [3.135, 2.264, 6.104], [9.962, 4.317, 6.892], [7.514, 5.241, 15.591], [4.354, 2.448, 8.506], [2.32, 7.533, 7.59], [6.473, 6.124, 5.921], [8.878, 5.3, 6.168], [1.109, 0.936, 5.084], [4.111, 8.583, 9.308], [0.96, 6.769, 8.065], [9.624, 3.639, 8.339], [4.681, 8.892, 6.815], [5.628, 5.337, 7.072], [1.801, 1.874, 8.956], [3.78, 10.468, 5.006], [9.568, 1.748, 13.082], [10.395, 2.808, 10.766], [1.006, 9.924, 9.444], [5.716, 4.88, 21.922], [6.97, 1.378, 23.503], [0.47, 0.162, 16.606], [0.72, 1.115, 19.768], [8.439, 4.883, 22.108], [5.716, 1.379, 21.921], [5.678, -0.37, 23.878], [0.522, 8.364, 19.875], [5.677, 6.635, 23.877], [1.924, -0.471, 20.053], [0.534, 8.901, 15.327], [7.134, -0.267, 19.997], [0.424, 3.131, 23.869], [9.555, 6.631, 22.396], [1.982, 1.153, 18.093], [9.959, 6.786, 20.232], [7.094, 6.535, 19.933], [3.374, -0.467, 18.637], [7.471, 1.426, 13.283], [6.973, 8.377, 23.503], [7.125, 1.098, 17.843], [3.191, 1.382, 22.117], [5.719, 8.376, 21.92], [9.553, 3.131, 22.395], [0.424, -0.37, 23.87], [4.698, 8.365, 18.28], [8.44, 8.38, 22.109], [2.531, 9.654, 16.73], [8.927, -0.07, 16.302], [4.303, 6.634, 22.407], [9.764, -0.466, 20.246], [8.12, 6.629, 23.926], [2.865, 3.131, 23.929], [4.505, 6.574, 20.323], [5.677, 3.133, 23.878], [2.353, 4.97, 18.405], [8.118, 3.131, 23.922], [1.716, 8.38, 23.503], [1.345, 2.979, 19.777], [0.423, 6.631, 23.87], [6.608, 0.714, 14.882], [9.559, 4.328, 14.103], [6.064, 4.883, 19.862], [9.946, 1.188, 18.237], [2.999, 2.998, 18.596], [0.467, 4.875, 21.913], [7.409, 8.474, 18.105], [1.717, 4.879, 23.502], [6.972, 4.881, 23.503], [2.097, 7.775, 18.754], [4.64, -0.379, 20.256], [5.248, 5.284, 18.062], [9.554, -0.368, 22.397], [3.188, 8.383, 22.117], [2.864, -0.368, 23.932], [3.189, 4.882, 22.116], [0.463, 1.379, 21.915], [8.12, -0.37, 23.924], [4.305, -0.368, 22.408], [7.124, 3.18, 19.727], [8.496, -0.425, 18.469], [1.392, 7.831, 16.736], [6.157, 8.353, 19.772], [4.305, 3.133, 22.406], [-0.062, 8.942, 17.958], [5.989, 1.453, 19.652], [4.464, 3.17, 20.12], [0.466, 8.376, 21.915], [8.437, 1.38, 22.109], [1.718, 1.38, 23.501], [2.863, 6.631, 23.93], [3.674, 6.452, 18.525], [5.362, 5.544, 12.802], [1.949, 4.902, 14.521], [7.697, 1.144, 16.215], [3.782, 3.466, 13.168], [0.751, 1.717, 15.437], [10.321, 8.675, 11.599], [3.698, 1.358, 15.211], [2.243, 5.056, 16.31], [7.024, 3.511, 13.499], [5.712, 1.843, 12.332], [0.653, 5.966, 16.55], [6.023, 7.252, 16.029], [3.173, 6.65, 16.431], [5.431, 3.777, 12.503], [10.274, 2.738, 14.459], [4.452, 1.3, 18.241], [-0.077, 6.982, 13.495], [9.928, 4.75, 18.732]]}, "run_times": ["melt and quench of 2 cells with the learned potential PET-MAD, 64 runs (162 atoms): 1,942 to 4,843 s each on 4 vCPUs (AMD EPYC, Intel Xeon).", "r²SCAN relaxation, 128 runs (162 atoms): 213 to 3,487 s each on 16 vCPUs (AMD EPYC, Intel Xeon).", "HSE06 single point, 4 runs (162 atoms): 489 to 642 s each on 16 vCPUs (AMD EPYC)."]}